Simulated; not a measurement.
{"formula": "HfTi5Pt6", "space_group": "Cmmm", "property": "relaxed structure and formation energy", "method": {"name": "r²SCAN", "program": "dft", "known_error": "On alloys and other crystals with few anions or none in our tests, it missed measured formation enthalpies by 0.05 eV per atom and volumes by 1.5% on average. Its competing phases and elements may have used any of our builds. Put on one zero, their energies agreed within 0.13 meV per atom in nine of ten, but about one magnetic run in fifty ended in another state."}, "notes": ["A learned potential took the relaxation's first steps, and DFT finished it. No distortion of lower symmetry was looked for, except any that an order of spins or orbitals brings, so the crystal may be unstable against one.", "The values with spin–orbit coupling rest on a further run, with no atom moved and the spins started along c. All the others leave it out.", "The hull is built from a list of measured and predicted phases of these elements, in the same method. Most of those were relaxed by a learned potential and then loosely by DFT, which in a few left the potential's cell as it was.", "In our tests the cohesive energies of 22 transition metals missed by 0.4 eV per atom on average, and a compound carries its elements' errors in proportion.", "The states at the Fermi level are averaged over about 0.1 eV.", "A label such as Ti1 counts that element's sites, in the structure's order.", "The formation energy is relative to hcp Hf, ω-Ti (lower in r²SCAN than its usual form) and fcc Pt.", "Our list of phases has no other structure of this formula, so none was compared.", "r²SCAN can give a metal moments that are too large, or that the real one lacks, and can choose the wrong order."], "values": {"formation_energy_eV_per_atom": -0.989, "energy_above_hull_meV_per_atom": 53, "cohesive_energy_eV_per_atom": 6.31, "band_gap_eV": 0.0, "states_at_fermi_level_per_eV_per_atom": 0.57, "unenhanced_sommerfeld_coefficient_mJ_per_K2_per_mol_of_atoms": 1.35, "density_g_per_cm3": 13.94, "volume_Å3_per_atom": 15.77, "magnetic_order": "ferrimagnetic", "kind_of_order_is_decided_in_this_method": true, "net_moment_μB_per_formula_unit": 0.17, "formation_energy_with_spin_orbit_eV_per_atom": -0.981, "band_gap_with_spin_orbit_eV": 0.0, "states_at_fermi_level_with_spin_orbit_per_eV_per_atom": 0.59, "dimensions_of_bonding": 3, "is_polar": false, "nearest_neighbours_Å": {"Ti–Ti": 2.7, "Ti–Pt": 2.75, "Hf–Pt": 2.82}, "neighbours": {"Hf": "8 Pt (4 at 2.82 and 4 at 2.83 Å) and 4 Ti at 2.92 Å [cuboctahedron]", "Ti1": "8 Pt (4 at 2.78 and 4 at 2.79 Å) and 4 Ti at 2.84 Å [cuboctahedron]", "Ti2": "2 Ti at 2.70 Å, 8 Pt (2 at 2.75, 4 at 2.83 and 2 at 2.89 Å) and 2 Hf at 2.92 Å [cuboctahedron]", "Ti3": "8 Pt at 2.78 Å and 4 Ti (2 at 2.84 and 2 at 2.85 Å) [cuboctahedron]", "Pt1": "6 Ti (2 at 2.78, 2 at 2.79 and 2 at 2.89 Å), 2 Hf at 2.82 Å and 4 Pt at 2.85 Å [cuboctahedron]", "Pt2": "7 Ti (1 at 2.75, 4 at 2.78 and 2 at 2.83 Å), 4 Pt (2 at 2.83 and 2 at 2.85 Å) and 1 Hf at 2.83 Å [cuboctahedron]"}, "lowest_mixture_of_other_formulas": [{"formula": "TiPt", "space_group": "P2_1/m", "share_of_atoms": 0.833, "formation_energy_eV_per_atom": -1.005, "structure_is_by_analogy": true}, {"formula": "HfPt", "space_group": "Cmcm", "share_of_atoms": 0.167, "formation_energy_eV_per_atom": -1.221, "structure_is_from": "the Materials Project"}], "energy_above_that_mixture_meV_per_atom": 53}, "structure": {"cell": {"a": 4.019, "b": 12.06, "c": 7.808}, "sites": [["Hf", "2a", 0, 0, 0], ["Ti", "2d", 0, 0, 0.5], ["Ti", "4i", 0, 0.3247, 0], ["Ti", "4j", 0, 0.3339, 0.5], ["Pt", "4l", 0, 0.5, 0.2529], ["Pt", "8n", 0, 0.1674, 0.2544]], "relaxed_in": "r²SCAN", "before_relaxation": {"source": "a calculated one from the Alexandria database", "space_group": "Cmmm", "cell": {"a": 4.035, "b": 12.125, "c": 7.82}, "sites": [["Hf", "2a", 0, 0, 0], ["Ti", "2d", 0, 0, 0.5], ["Ti", "4i", 0, 0.3253, 0], ["Ti", "4j", 0, 0.3335, 0.5], ["Pt", "4l", 0, 0.5, 0.2542], ["Pt", "8n", 0, 0.1675, 0.2545]]}}, "run_times": {"relaxation_and_ground_state": ["The learned potential PET-MAD, first guess at the structure, which DFT may not use (12 atoms): 13 s on 4 vCPUs (AMD EPYC).", "r²SCAN single point, 2 runs (12 atoms): 10 s (48 k-points, spin-polarised) and 10 s (240 k-points, light settings) on 4 vCPUs (AMD EPYC).", "r²SCAN single point, 30 runs (spin-polarised): from 7 s (12 atoms, 240 k-points, light settings) to 2.1 min (24 atoms, 120 k-points, light settings) on 16 vCPUs, summing to 22 min.", "r²SCAN relaxation, 3 runs (spin-polarised): from 18 s (12 atoms, 216 k-points, 5 steps) to 77 s (24 atoms, 288 k-points, 4 steps) on 16 vCPUs (AMD EPYC), summing to 2.1 min.", "r²SCAN single point, 3 runs (24 atoms, spin-polarised, light settings): from 57 s (120 k-points) to 4.9 min (160 k-points) on 16 vCPUs, summing to 8.6 min.", "r²SCAN single point with band energies (12 atoms, 576 k-points, bands at 217 k-points, spin-polarised): 36 s on 16 vCPUs (AMD EPYC).", "r²SCAN single point with density of states (12 atoms, 96 k-points, 768-point k-mesh for the density of states, spin-polarised): 30 s on 16 vCPUs (Intel Xeon).", "r²SCAN+SOC single point with density of states (12 atoms, 96 k-points, 768-point k-mesh for the density of states): 55 s on 16 vCPUs (AMD EPYC).", "Together these used 9.3 vCPU-hours."]}}